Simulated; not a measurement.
{"formula": "ZrNi4Ga3", "space_group": "R-3m", "property": "orbital make-up of the electronic states", "method": {"name": "r²SCAN, with Löwdin's projections of the states", "program": "our DFT code", "known_error": "In our tests on 61 crystals, our DFT code and VASP agreed within 0.05 eV on a centre and 1 point on a share nine times in ten, but another choice of orbitals often changes a share by 10 to 60% of itself, and typically moves a centre by 0.1 eV, or by 0.3 for an early metal's d and 0.7 for a metal's p."}, "notes": ["Our DFT code projects the states on free atoms' orbitals, made orthogonal by Löwdin's method, and our own script averages over energy, so counts and shares are approximate.", "A shell's centre is the mean energy of the middle 80% of its filled states, over all its element's atoms, and its marks are the means around their 10% and 90% points. Its count includes its share of the bonds, so a formally empty shell has one too.", "Energies are from the Fermi level, and states are counted down to −12 eV, or −17 for Zr 4d, Ga 4s and Ga 4p. A shell may have gaps between its marks, so its centre is a mean and needn't be a level. Weight in a distant band can pull a mark far out, and the centre too.", "Densities of states are of both spins, and are converged to about 5%, except beside narrow peaks and in dips. Those at the Fermi level are averaged over about 0.1 eV, so beside a steep edge they take in its tail.", "The rest of the states lies in shells that aren't named, such as most elements' outer s, or in no orbital, as between the atoms. Most metals' empty p shells aren't projected on, so their neighbours' counts and shares take in part of that weight."], "structure": {"cell": {"a": 4.021, "c": 22.815}, "sites": [["Zr", "3a", 0, 0, 0], ["Ni", "6c", 0, 0, 0.1299], ["Ni", "6c", 0, 0, 0.3979], ["Ga", "3b", 0, 0, 0.5], ["Ga", "6c", 0, 0, 0.2492]], "relaxed_in": "r²SCAN", "starting_structure": "a calculated one from the Alexandria database"}, "values": {"filled_shells": {"Zr 4d": {"electrons_per_atom": 3.1, "centre_eV": -2.39, "lower_mark_eV": -5.5, "upper_mark_eV": -0.4}, "Ni 3d": {"electrons_per_atom": 8.9, "centre_eV": -2.16, "lower_mark_eV": -3.6, "upper_mark_eV": -1.1}, "Ga 4s": {"electrons_per_atom": 1.2, "centre_eV": -7.41, "lower_mark_eV": -10.1, "upper_mark_eV": -3.4}, "Ga 4p": {"electrons_per_atom": 2.5, "centre_eV": -4.02, "lower_mark_eV": -8.1, "upper_mark_eV": -1.1}}, "states_at_the_fermi_level_per_eV_per_atom": 0.62, "mean_states_per_eV_per_atom_in_ranges_from_the_fermi_level": {"−1.5 to 0 eV": 0.82, "−0.3 to 0 eV": 0.49, "0 to 0.3 eV": 0.59, "0 to 1.5 eV": 0.42}, "shares_at_the_fermi_level_percent": {"Ni 3d": 55, "Zr 4d": 20, "Ga 4p": 17, "Ga 4s": 3, "the rest": 6}, "states_at_the_fermi_level_per_eV_per_atom_of_its_element": {"Zr 4d": 0.98, "Ni 3d": 0.68, "Ga 4s": 0.052, "Ga 4p": 0.28}}, "ground_state": {"method": "r²SCAN", "program": "our DFT code", "energy_above_hull_meV_per_atom": 72, "magnetic_order": "none"}, "notes_on_the_results": {"notes": ["Within 1.5 eV of the Fermi level the density of states, per eV and atom and averaged over about 0.1 eV, is highest (2.56) at the lower end of that range. Within 1.5 eV of the Fermi level it is lowest (0.23) at +1.35 eV."]}, "run_times": {"this_property": ["Our DFT code, r²SCAN single point with density of states (8 atoms, 10×10×10 k-mesh, 19×19×19 k-mesh for the density of states): 33 s on 16 vCPUs (AMD EPYC)."]}}